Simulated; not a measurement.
{"material": "amorphous Y₃₇Hf₃₃Zr₃₀ oxide", "nominal_atomic_percent": {"Hf": 11.72, "O": 64.48, "Y": 13.14, "Zr": 10.66}, "how_its_cells_were_made": "The learned potential PET-MAD-S 1.6 cooled 6 melts of about 101 atoms (starting temperature 4300 to 4500 K) at 95 to 290 K/ps, with its pressure corrected to DFT's, to 45% of their starting temperature, and then to 300 K in a few ps. VASP, in r²SCAN+rVV10 without spin, then relaxed each glass's atoms and volume at 0 K. Springs kept the hot anions from pairing. So fast a quench leaves more disorder than a real glass has, and the composition may really crystallise or unmix.", "cell": "Number 6 of 6. One cell's values scatter about the glass's.", "atoms_in_the_cell": {"Hf": 12, "O": 67, "Y": 14, "Zr": 11}, "structure": {"method": "A learned potential's quench, last relaxed in r²SCAN+rVV10 by our DFT code.", "cubic_cell_side_angstrom": 11.112, "positions_angstrom": {"Hf": [[6.77, 2.83, 4.86], [8.65, 5.72, 4.84], [9.94, 3.39, 6.96], [4.58, 3.41, 8.12], [2.55, 0.15, 1.4], [8.42, 0.23, 5.94], [5.62, 10.48, 6.62], [4.94, 0.16, 3.65], [8.49, 4.29, 1.82], [1.66, 3.45, 8.6], [10.58, 6.76, 1.63], [3.62, 3.03, 2.58]], "O": [[1.53, 9.45, 0.99], [6.52, 0.72, 5.08], [3.72, 1.79, 0.96], [4.07, 0.34, 5.61], [6.32, 3.69, 9.12], [9.62, 2.54, 2.13], [2.95, 3.82, 4.38], [1.15, 8.52, 6.43], [1.0, 6.91, 3.01], [6.1, 8.63, 7.42], [7.18, 2.91, 1.23], [7.83, 9.53, 10.31], [7.62, 9.47, 5.48], [3.03, 2.11, 7.61], [9.84, 7.28, 5.52], [3.06, 1.06, 3.29], [0.59, 2.44, 4.32], [7.36, 7.09, 3.8], [1.04, 4.39, 10.3], [6.49, 10.96, 2.31], [0.31, 4.87, 7.83], [1.74, 5.88, 5.45], [2.53, 7.35, 8.97], [4.99, 9.43, 4.76], [5.22, 3.58, 6.14], [2.92, 4.67, 7.47], [1.87, 4.02, 1.79], [9.33, 1.48, 7.35], [9.78, 5.49, 3.04], [2.2, 9.05, 3.93], [1.27, 10.36, 8.95], [3.65, 7.43, 6.41], [5.33, 2.34, 3.48], [7.57, 6.43, 6.42], [8.71, 1.88, 4.68], [7.41, 4.37, 3.63], [6.68, 8.28, 1.46], [9.15, 10.99, 2.45], [4.55, 4.36, 1.38], [5.57, 7.94, 10.15], [9.84, 8.29, 2.66], [10.23, 4.54, 5.37], [7.9, 3.93, 6.27], [1.59, 1.78, 9.9], [6.69, 0.74, 10.89], [3.6, 4.07, 9.89], [9.45, 1.33, 10.81], [4.75, 1.62, 9.19], [1.59, 11.0, 5.9], [3.91, 9.96, 7.77], [9.31, 10.12, 7.67], [0.59, 2.35, 7.19], [1.29, 6.8, 0.47], [4.82, 6.1, 4.22], [10.88, 7.42, 8.45], [3.98, 9.95, 2.15], [3.57, 10.62, 10.73], [8.12, 6.6, 9.03], [3.78, 6.83, 1.33], [10.2, 10.74, 4.99], [6.94, 0.43, 7.54], [9.06, 4.11, 8.61], [9.81, 7.52, 11.01], [10.08, 4.8, 0.63], [7.5, 5.78, 0.87], [0.75, 1.0, 1.83], [5.29, 5.84, 7.84]], "Y": [[8.83, 8.07, 7.33], [8.23, 0.32, 9.25], [0.09, 0.08, 7.36], [10.25, 5.61, 9.66], [2.39, 1.83, 5.49], [0.12, 2.59, 0.41], [5.97, 7.58, 5.43], [0.89, 8.55, 10.07], [7.9, 9.21, 3.11], [5.45, 2.71, 10.97], [5.79, 6.25, 2.23], [0.76, 4.66, 3.93], [0.03, 8.61, 4.45], [5.6, 9.96, 0.38]], "Zr": [[4.58, 7.66, 8.45], [7.65, 7.64, 10.81], [1.39, 6.7, 7.31], [3.04, 0.44, 9.07], [2.46, 8.11, 2.1], [7.28, 5.03, 7.97], [2.71, 5.17, 0.32], [8.11, 1.1, 1.23], [10.42, 1.17, 3.49], [2.88, 9.47, 5.78], [3.69, 5.29, 5.63]]}}, "density": {"method": "The volume that VASP's r²SCAN+rVV10 gave after the learned potential's quench.", "known_error": "It was 4% from the measured density (root mean square) in 45 oxide glasses and dense films.", "g_per_cm3": 6.61}, "thermal_conductivity": {"method": "Calculated by the harmonic theory of Allen and Feldman, in r²SCAN+rVV10 without spin, by our plane-wave PAW DFT code. That relaxed the cell's atoms again at its volume, to 0.003 eV/Å, and found its force constants by perturbation theory, at 500 eV and Γ. They were interpolated to 4×4×4 wavevectors, with the long-ranged forces of the Born charges. A mode's diffusivity sums its couplings to the others by the heat flux, and we gave that sum's delta function a Gaussian's standard deviation of 1 meV, which is four spacings of the lower half of the modes. The modes have Bose–Einstein statistics, and the structure is frozen at every temperature. Anharmonicity, the long free paths of sound waves, any electrons' heat and a film's interfaces are left out.", "known_error": "It usually reads low, and it failed its check on films. For about 55 bulk oxide glasses at room temperature, it gave a median 0.8 of the measured value, and 0.65 to 1.1 for eight in ten. About a quarter of those were measured as diffusivities, which we multiplied by our own heat capacities. For 19 oxide and nitride films the median was 0.8 too, but that range was 0.5 to 1.6, and it predicted the changes between one laboratory's films no better than assuming none. In–Zn and In–Ga–Zn oxides read 0.45 to 0.75, and no oxide of Hf or Zr could be checked. Other temperatures are nearly unchecked, and the cold values can be much lower still, as Si₃N₄'s was at 100 K.", "cautions": ["Some of these results are doubtful; see the notes after them."], "at_300_k_w_per_m_k": 0.894, "along_x_y_and_z_at_300_k_w_per_m_k": [0.94, 0.836, 0.906], "by_temperature_w_per_m_k": {"100 K": 0.44, "150 K": 0.619, "200 K": 0.746, "250 K": 0.833, "300 K": 0.894, "400 K": 0.967, "500 K": 1.01, "600 K": 1.03}, "notes_on_the_results": {"cautions": ["In this cell, the Bragg reflections are near or over our limit for a glass, so there may be some crystalline order."]}}, "dielectric_response": {"method": "Perturbation theory in r²SCAN+rVV10 by our DFT code, on a shifted 2×2×2 mesh, with the ions' part from the harmonic modes at Γ. One soft mode can dominate that part in a cell.", "known_error": "These weren't themselves checked against measurements. In 356 oxide cells both constants were a median 2% above those of a method in VASP, whose static constant erred by about 25% against measured oxides. That one was 1.6 to 1.8 times too high for five of nine films with much La or Zr, and only 0.4 to 0.6 of the four highest measured constants, those of Nb₂O₅, SrTa₂O₆, LaLuO₃ and a bismuth borate.", "electronic_dielectric_constant": 4.24, "static_dielectric_constant": 19.2, "mean_born_charges_e": {"Hf": 4.8, "O": -2.49, "Y": 3.89, "Zr": 4.99}}, "notes_on_the_results": {"remarks": ["1 of the 6 melts showed Bragg peaks at first, and ended amorphous only when cooled again, faster."]}, "run_times": ["r²SCAN+rVV10 relaxation, perturbation theory with a field and Allen–Feldman sums in our DFT code (104 atoms): 739 s on 16 vCPUs (AMD EPYC)."]}